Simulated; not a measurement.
{"formula": "La3YO6", "space_group": "Ia-3", "property": "point defect", "of": {"defect": "Ce on La's site"}, "method": {"name": "r²SCAN supercell at one k-point, searched from several starting structures in PBEsol, corrected for its size, and set against HSE06's band edges", "program": "VASP 6.6.1, with our DFT code for the band edges and the permittivity, and pydefect 0.10.1 for the correction", "known_error": "Levels of a 4f shell weren't checked against measurement, but in r²SCAN Eu's lay 1.1 and 2.9 eV nearer the valence band, in two crystals, than an empirical model of spectra puts them; formation energies were 0.5 eV off for Schottky and Frenkel pairs, nearly all in halides, and a like calculation of neutral oxygen vacancies was 0.8 eV off."}, "notes": ["Only the nearest neighbours are listed, so longer bonds may be left out.", "The remaining notes are on the crystal's structure and ground state.", "The gap in r²SCAN is typically 20 to 30% too narrow, by our tests."], "caution": "Some of these results are doubtful; see the notes after them.", "values": {"stable_charges": null, "transition_levels": null, "formation_energy_with_fermi_level_at_valence_band_top_eV": null, "formation_energy_with_fermi_level_in_mid_gap_eV": null}, "structure": {"cell": {"a": 11.192}, "sites": [["La", "24d", 0.2815, 0, 0.25], ["Y", "8a", 0, 0, 0], ["O", "48e", 0.0954, 0.1343, 0.6266]], "relaxed_in": "r²SCAN", "starting_structure": "an ordered model of a disordered alloy, made by putting other elements into a structure from the Materials Project or the Crystallography Open Database and relaxing it with the learned potential PET-OMat"}, "ground_state": {"method": "r²SCAN", "program": "our DFT code", "energy_above_hull_meV_per_atom": 23, "magnetic_order": "none"}, "notes_on_the_results": {"notes": ["Charges from +1 to −3 were calculated, in a supercell of 80 atoms whose images lie 11.2 Å apart. There, at one mean-value k-point, away from Γ, VASP relaxed 27 defect structures with PBEsol, and then, with r²SCAN, the best at each charge that the defect held. A relaxation stops, often at its first step in the second functional, once it is predicted to gain under 4 meV more in the first or 8 meV in the second, and that gain is counted. One that runs out of steps may have up to 50 meV left. The size correction (after Kumagai and Oba) uses a static permittivity of 16.4.", "The band edges are HSE06's, by our DFT code, 4.5 eV apart. Aligned by the mean electrostatic potential, HSE06's valence-band top lies 0.69 eV below r²SCAN's, and its conduction-band bottom 0.33 eV above r²SCAN's, whose gap is 3.50 eV with the supercell's settings. Unless it is said below, a deep level stays put while those edges move, so its depth changes by that edge's shift.", "The defect's levels aren't settled, since at a charge of +1, 0, −1, −2 and −3 a run didn't finish or didn't settle.", "The study goes on without counting those runs of the defect, so none of the numbers below is settled. That leaves no calculated state at a charge of −2, though one there may be stable. It may lie far lower, so any formation energy below may be far too high, and any charge beyond those that were calculated is a guess. As the Fermi level rises through the gap, the defect's charge goes from +1 to 0. (+1/0) lies 3.07 eV above the valence-band top and 1.46 eV below the conduction-band bottom.", "At a charge of +1, it has 6 O at 2.28 to 2.32 Å, where La had 6 O at 2.41 to 2.46 Å. At a charge of 0, with one unpaired electron and 95% of the atoms' spin on one Ce, it has 6 O at 2.39 to 2.45 Å, where La had 6 O at 2.41 to 2.46 Å.", "Formation energy, not settled: −0.79 eV with the Fermi level in mid-gap (−3.06 eV at the valence-band top and 0.01 eV at the conduction-band bottom), under the conditions of growth that favour the defect most, with chemical potentials, counted from the elements at 0 K, of −0.19 eV for Ce and −0.26 eV for La, in equilibrium with solid La₂O₃ from the Materials Project and solid La₅Ce₃O₁₂ (structure by analogy). Where the energy is below zero, the defect would form until it had moved the Fermi level. These energies put the crystal 23 meV per atom above its competing phases of other formulas, which is within the functional's error, so it is taken as level with them, which narrows the chemical potentials' range or fixes them.", "At a charge of 0 the defect can capture a hole from the valence-band top, which frees 3.07 eV. Its luminescence isn't settled, since its levels aren't, so these numbers are only for information. The atoms then move, by 1.6 amu^½ Å in mass-weighted distance, and give 1.08 eV to phonons, so the emission peaks at 1.99 eV. Of that relaxation, 0.33 eV is the correction for the cell's size, mostly for the ions' polarisation beyond it. The motion and its forces are only those within the cell. By the forces that set off that motion, the phonons' mean energy is 59 meV, and so the Huang–Rhys factor is 18. That makes the band 0.59 eV wide at half its height in the cold, and 0.66 eV at 300 K. The two states' parabolas cross 0.92 eV up, which is the classical barrier to capture without light. Any error in HSE06's gap passes into these energies.", "At a charge of +1, 0, −1, −2 and −3 at least one starting structure didn't settle, or rearranged the whole cell, and is left out. Where Ce has a partly filled d or f shell, its levels are less sure, since r²SCAN misplaces such a shell. Spin–orbit coupling is left out, though it is strong in the f shell of Ce. Much of the conduction-band bottom lies on La, whose 4f levels r²SCAN misplaces, so the defect's levels are less sure than usual.", "The remaining notes are on the crystal's structure and ground state.", "Another structure of this formula, one built by analogy in space group R-3, lies 20 meV per atom below the crystal."]}, "run_times": {"this_property": ["Our DFT code, r²SCAN single point (40 atoms, 3×3×3 k-mesh): 16 s on 4 vCPUs (AMD EPYC).", "Our DFT code, HSE06 single point with band energies (40 atoms, 2×2×2 k-mesh, bands at 1 k-point): 2.9 min on 16 vCPUs (AMD EPYC).", "Our DFT code, r²SCAN single point with band energies (40 atoms, 3×3×3 k-mesh, bands at 4 k-points): 8 s on 16 vCPUs (AMD EPYC).", "Our DFT code, r²SCAN DFPT Γ-point phonons, permittivity and Born charges with their ground state (40 atoms, 3×3×3 k-mesh, further k-points of its own for the field's response): 2.1 min on 16 vCPUs (AMD EPYC).", "pydefect, finite-size charge corrections, 24 runs: 2 to 4 s each on 4 vCPUs, summing to 68 s.", "Its runs, timed or not, include those on the perfect crystal, and any on an element, but not those behind its hull of competing phases."]}}